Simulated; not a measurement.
{"material": "amorphous SiO₂/largely crystalline HfO₂ with an oxide layer of 50% Al and 50% B", "family": "dipole layers between amorphous silica and largely crystalline hafnia", "design": {"dopant": "Al", "codopant": "B", "share": 50}, "added_cations_1e14_per_cm2": {"Al": 3.63, "B": 3.63}, "method": "Learned potentials made this structure. NEP89 quenched the two films, and PET-MAD relaxed them, and then, with every mass set to 25 u, melted the middle of the stack at 5000 K, held it at 3200 K for 4.5 ps, cooled it to 1400 K in 9 ps and then to 100 K, and relaxed it. r²SCAN at 500 eV (PAW, Γ point, dipole correction) then relaxed it for up to 12 steps, towards 0.12 eV/Å. Atoms tagged 0 stayed where the potentials put them, and those tagged 2 moved as one body. The undoped stacks' and crystalline oxides' values were calculated beforehand in the DFT code, with the same PAW files. A threshold shift is the vacuum step of a blank, which is the same stack with a layer of HfO₂, less this stack's.", "check_against_measurements": "This method missed its check: for six elements, differences between mean shifts were 0.32 V off, where 0.25 was allowed and predicting no change gives 0.44. That supports a large change's direction, and not its size. The other quantities are unchecked. Measured with Al alone, in other stacks: +40 mV for each 10¹⁴/cm² (Suarez-Segovia et al., IEEE Electron Device Letters), and +0.12 V for 0.56 nm of its oxide (Zheng et al., IEEE Transactions on Electron Devices, 2022). No measured shift was compared for B.", "limits": "There is no silicon channel, gate metal or fixed charge, and the layer was put at the interface by hand. The potentials have no explicit long-range electrostatics. PET-MAD's energies favour large dipoles more than r²SCAN's do, so it probably exaggerates differences between layers. The slab's free faces can set its gap. The melt's height is fixed by an assumed volume for each oxide, which the added thickness mostly repeats.", "note": "This is one small glass. Its step scatters from glass to glass by 0.6 to 1.2 V, depending on the layer, so only the mean of many is a prediction. A state's shares are as the DFT code divides it among the atoms, and another division would give other shares.", "zero_of_the_shifts": "The blank only adds HfO₂ to HfO₂, which should shift nothing, yet its vacuum step lies 0.26 ± 0.05 V from that of the stack with no layer, for an unknown cause. So the zero of these shifts is unsure by about that much, and those from the blank were mostly more negative than the measured ones.", "threshold_shift_of_all_cells_V": {"mean": 0.003, "standard_error": 0.094, "cells": 128, "mean_from_the_stack_with_no_layer": 0.268}, "r2SCAN": {"vacuum_step_hafnia_less_silica_eV": -1.821, "slab_gap_eV": 4.363, "highest_filled_state_shares": {"O": 0.95, "Si": 0.0, "Hf": 0.05, "Al": 0.0, "B": 0.0}, "lowest_empty_state_shares": {"O": 0.44, "Si": 0.0, "Hf": 0.55, "Al": 0.01, "B": 0.0}, "threshold_shift_V": 0.393, "largest_force_left_eV_per_angstrom": 0.09, "dopants": {"Al": {"effective_coordination_number": 3.78, "oxygen_bond_angstrom": 1.75, "share_of_its_oxygens_on_Si": 0.44, "share_of_its_oxygens_on_Hf": 0.56}, "B": {"effective_coordination_number": 2.9, "oxygen_bond_angstrom": 1.368, "share_of_its_oxygens_on_Si": 0.25, "share_of_its_oxygens_on_Hf": 0.58}}, "Si_O_Si_bridges": 42, "oxygens_on_one_Si": 12, "O_O_bonds": 0}, "structure_from_the_learned_potentials": {"cell_angstrom": [10.5, 10.5, 29.0], "elements": "O Si Si Si O O O Si O O O Si Si O Si O Si Si Si O Si O O Si O O O Si Si O O O O O Si O O Si O O Si O O O O Si O O Si O O O O Si O Si O O O Si Si O O Si O O O O O O O O O O O O O O O Hf O O O Hf O O O Hf O O Hf O Hf O O O O Hf O O O Hf O O Hf O O Hf Hf Hf O O O Hf O Hf O O O O O Hf Hf Hf Hf O O O Hf Hf O O Hf O O O Hf Hf Hf O Hf O O O O Al O O B O Al O O Al Al O O B O B O O B O", "tags": "00111100000110111001000110100110001110100111110011010100111110001101111012212111111212121221211121122221122121122121221212122111122212221121222111111111111111111111", "positions_angstrom": [[3.377, 3.662, 6.089], [4.443, 4.417, 7.073], [7.188, 6.579, 9.25], [4.912, 10.218, 15.098], [7.499, 6.512, 17.559], [1.042, 6.021, 13.676], [4.053, 10.207, 8.538], [3.452, 9.07, 7.535], [10.32, 10.194, 5.902], [0.429, 7.787, 7.186], [9.6, 4.135, 7.4], [4.426, 8.644, 12.496], [4.886, 10.15, 9.957], [0.727, 4.237, 5.445], [4.957, 2.363, 14.087], [6.47, 9.705, 9.894], [9.538, 7.933, 10.767], [1.226, 7.245, 8.534], [0.24, 4.218, 8.519], [5.564, 5.034, 13.018], [5.361, 7.169, 7.017], [0.87, 9.965, 8.357], [9.397, 2.346, 5.412], [7.878, 10.309, 10.473], [0.764, 1.257, 10.211], [4.699, 8.564, 6.63], [9.144, 2.77, 14.416], [9.644, 3.925, 5.813], [10.428, 0.563, 9.032], [1.754, 8.12, 15.222], [8.953, 10.493, 9.303], [4.219, 6.012, 6.95], [7.773, 5.666, 8.045], [6.551, 6.678, 6.025], [1.813, 9.773, 15.052], [5.521, 3.416, 10.674], [0.045, 3.706, 10.04], [0.819, 9.331, 6.857], [5.393, 1.265, 15.187], [2.749, 7.837, 8.372], [1.814, 3.294, 6.292], [8.445, 7.466, 9.673], [3.295, 10.272, 15.25], [6.711, 3.968, 17.855], [9.12, 5.035, 13.643], [5.451, 5.92, 11.646], [6.019, 4.172, 6.68], [0.948, 5.666, 8.63], [6.021, 2.017, 11.321], [4.875, 1.098, 10.645], [9.992, 1.498, 7.779], [8.78, 9.292, 11.404], [1.41, 1.772, 5.881], [4.045, 3.962, 10.191], [2.364, 9.515, 6.406], [7.235, 5.285, 6.535], [5.435, 7.43, 12.189], [2.673, 3.196, 10.581], [0.459, 7.857, 9.924], [1.121, 2.732, 10.837], [9.998, 6.384, 13.532], [4.112, 3.984, 8.597], [5.928, 7.349, 8.545], [10.37, 1.303, 6.198], [6.687, 5.83, 10.596], [1.076, 0.313, 14.014], [1.483, 3.366, 7.89], [4.107, 9.256, 11.036], [5.196, 9.582, 13.626], [0.917, 2.659, 12.416], [4.078, 5.457, 10.872], [8.346, 4.826, 5.419], [1.676, 6.366, 19.994], [3.396, 5.252, 21.771], [10.395, 0.001, 21.768], [8.476, 1.419, 19.84], [6.895, 7.779, 21.581], [7.045, 7.711, 15.446], [6.757, 1.165, 17.939], [3.285, 7.285, 19.261], [5.223, 6.696, 19.882], [1.374, 2.514, 15.365], [0.929, 10.11, 16.408], [10.396, 3.778, 23.156], [6.935, 9.226, 18.927], [8.644, 2.484, 23.528], [9.291, 1.552, 17.176], [1.646, 1.115, 22.05], [1.736, 1.148, 19.956], [5.145, 7.737, 23.536], [3.396, 3.776, 23.153], [9.691, 7.494, 14.782], [5.147, 1.114, 22.05], [4.717, 3.658, 19.083], [1.264, 3.741, 19.523], [9.093, 8.829, 17.027], [3.394, 2.525, 21.567], [9.862, 1.224, 15.302], [5.182, 1.25, 19.943], [1.65, 4.924, 23.587], [3.396, 10.498, 21.765], [8.646, 6.37, 22.068], [1.645, 2.484, 23.521], [9.665, 7.034, 12.096], [0.3, 7.783, 16.733], [8.646, 10.181, 23.584], [10.396, 5.254, 21.775], [7.03, 7.337, 19.439], [10.395, 9.034, 23.163], [5.174, 10.388, 18.293], [3.678, 9.245, 19.056], [5.146, 2.483, 23.522], [10.388, 2.529, 21.569], [10.36, 2.156, 19.212], [5.146, 4.923, 23.586], [0.02, 5.394, 19.444], [10.387, 7.781, 21.582], [8.643, 7.738, 23.543], [3.71, 6.099, 17.772], [6.894, 2.527, 21.568], [9.201, 3.895, 18.792], [8.645, 1.117, 22.053], [6.622, 2.576, 19.366], [5.148, 6.366, 22.064], [6.897, 3.776, 23.156], [8.718, 6.382, 19.951], [8.627, 10.312, 14.838], [10.367, 10.485, 18.903], [8.491, 10.484, 18.172], [3.396, 9.032, 23.16], [6.898, 5.252, 21.773], [1.647, 10.179, 23.581], [1.851, 10.294, 18.325], [5.145, 10.179, 23.582], [1.643, 7.738, 23.535], [8.648, 4.925, 23.588], [4.749, 4.564, 17.144], [3.018, 2.642, 19.21], [6.896, 9.032, 23.162], [3.516, 1.013, 17.948], [1.646, 6.367, 22.064], [6.897, 10.499, 21.768], [3.394, 7.777, 21.579], [1.288, 2.016, 17.67], [5.848, 5.808, 16.053], [2.458, 6.901, 14.019], [3.511, 2.1, 13.476], [10.434, 6.074, 17.608], [4.755, 5.003, 14.118], [8.782, 4.56, 15.906], [1.834, 1.984, 13.692], [1.614, 8.258, 18.155], [7.464, 1.293, 11.04], [8.438, 8.668, 15.294], [8.232, 4.755, 17.478], [3.708, 5.781, 14.41], [6.04, 2.251, 12.911], [1.896, 2.7, 16.613], [5.415, 9.573, 16.481], [9.007, 4.113, 14.656], [3.005, 8.212, 13.06], [4.928, 3.805, 14.919], [6.779, 6.723, 16.291], [2.96, 3.453, 17.038]]}, "structure_after_r2SCAN": {"cell_angstrom": [10.5, 10.5, 29.0], "elements": "O Si Si Si O O O Si O O O Si Si O Si O Si Si Si O Si O O Si O O O Si Si O O O O O Si O O Si O O Si O O O O Si O O Si O O O O Si O Si O O O Si Si O O Si O O O O O O O O O O O O O O O Hf O O O Hf O O O Hf O O Hf O Hf O O O O Hf O O O Hf O O Hf O O Hf Hf Hf O O O Hf O Hf O O O O O Hf Hf Hf Hf O O O Hf Hf O O Hf O O O Hf Hf Hf O Hf O O O O Al O O B O Al O O Al Al O O B O B O O B O", "tags": "00111100000110111001000110100110001110100111110011010100111110001101111012212111111212121221211121122221122121122121221212122111122212221121222111111111111111111111", "positions_angstrom": [[3.377, 3.662, 6.089], [4.443, 4.417, 7.073], [7.155, 6.541, 9.251], [4.597, 9.941, 14.991], [7.189, 6.063, 17.379], [0.846, 5.688, 13.484], [4.053, 10.207, 8.538], [3.452, 9.07, 7.535], [10.32, 10.194, 5.902], [0.429, 7.787, 7.186], [9.6, 4.135, 7.4], [4.294, 8.412, 12.371], [4.876, 10.034, 9.945], [0.727, 4.237, 5.445], [4.694, 2.072, 14.039], [6.474, 9.656, 9.88], [9.497, 7.859, 10.728], [1.226, 7.245, 8.534], [0.24, 4.218, 8.519], [5.55, 4.864, 13.047], [5.361, 7.169, 7.017], [0.87, 9.965, 8.357], [9.397, 2.346, 5.412], [7.87, 10.248, 10.494], [0.782, 1.234, 10.199], [4.699, 8.564, 6.63], [8.88, 2.413, 14.194], [9.644, 3.925, 5.813], [10.428, 0.563, 9.032], [1.496, 7.782, 14.978], [8.958, 10.514, 9.356], [4.219, 6.012, 6.95], [7.773, 5.666, 8.045], [6.551, 6.678, 6.025], [1.52, 9.431, 14.845], [5.478, 3.256, 10.667], [0.025, 3.693, 10.032], [0.819, 9.331, 6.857], [5.078, 0.983, 15.17], [2.749, 7.837, 8.372], [1.814, 3.294, 6.292], [8.386, 7.475, 9.635], [2.98, 9.959, 15.13], [6.385, 3.527, 17.657], [8.923, 4.686, 13.408], [5.462, 5.764, 11.672], [6.019, 4.172, 6.68], [0.948, 5.666, 8.63], [5.942, 1.869, 11.366], [4.799, 0.918, 10.748], [9.992, 1.498, 7.779], [8.775, 9.21, 11.413], [1.41, 1.772, 5.881], [4.026, 3.875, 10.186], [2.364, 9.515, 6.406], [7.235, 5.285, 6.535], [5.414, 7.272, 12.218], [2.644, 3.147, 10.591], [0.431, 7.836, 9.922], [1.084, 2.71, 10.825], [9.801, 6.037, 13.329], [4.112, 3.984, 8.597], [5.928, 7.349, 8.545], [10.37, 1.303, 6.198], [6.672, 5.731, 10.578], [0.806, -0.012, 13.8], [1.483, 3.366, 7.89], [4.089, 9.011, 10.892], [4.941, 9.421, 13.501], [0.795, 2.585, 12.384], [4.077, 5.341, 10.908], [8.346, 4.826, 5.419], [1.331, 5.921, 19.798], [3.062, 4.758, 21.574], [10.061, -0.493, 21.571], [8.151, 0.96, 19.642], [6.561, 7.285, 21.384], [6.765, 7.295, 15.285], [6.443, 0.728, 17.756], [2.942, 6.847, 19.086], [4.896, 6.231, 19.675], [1.058, 2.126, 15.234], [0.594, 9.724, 16.181], [10.062, 3.284, 22.96], [6.637, 8.763, 18.726], [8.31, 1.99, 23.331], [8.974, 1.13, 16.955], [1.311, 0.621, 21.854], [1.419, 0.676, 19.774], [4.811, 7.243, 23.339], [3.062, 3.282, 22.957], [9.427, 7.096, 14.594], [4.813, 0.62, 21.854], [4.403, 3.21, 18.933], [0.939, 3.286, 19.35], [8.83, 8.366, 16.84], [3.06, 2.031, 21.37], [9.554, 0.839, 15.082], [4.861, 0.801, 19.761], [1.315, 4.43, 23.391], [3.061, 10.004, 21.568], [8.312, 5.876, 21.871], [1.311, 1.99, 23.324], [9.521, 6.814, 11.952], [0.031, 7.344, 16.499], [8.312, 9.687, 23.388], [10.062, 4.76, 21.578], [6.706, 6.878, 19.251], [10.061, 8.54, 22.966], [4.872, 9.931, 18.15], [3.38, 8.786, 18.868], [4.812, 1.989, 23.326], [10.054, 2.035, 21.373], [10.034, 1.711, 19.028], [4.812, 4.429, 23.389], [-0.306, 4.95, 19.218], [10.053, 7.287, 21.385], [8.309, 7.244, 23.346], [3.318, 5.651, 17.602], [6.56, 2.033, 21.371], [8.887, 3.448, 18.549], [8.311, 0.623, 21.856], [6.308, 2.126, 19.167], [4.814, 5.872, 21.867], [6.563, 3.282, 22.959], [8.378, 5.888, 19.758], [8.328, 9.895, 14.693], [10.047, 10.068, 18.693], [8.19, 10.049, 17.928], [3.062, 8.538, 22.963], [6.564, 4.758, 21.576], [1.313, 9.685, 23.385], [1.536, 9.873, 18.111], [4.81, 9.685, 23.386], [1.309, 7.244, 23.338], [8.313, 4.431, 23.392], [4.413, 4.149, 17.003], [2.709, 2.181, 19.066], [6.562, 8.538, 22.965], [3.213, 0.569, 17.786], [1.312, 5.873, 21.868], [6.562, 10.005, 21.571], [3.059, 7.283, 21.382], [0.985, 1.558, 17.509], [5.459, 5.475, 15.927], [2.262, 6.602, 13.769], [3.284, 1.735, 13.394], [10.145, 5.645, 17.389], [4.618, 4.782, 14.055], [8.377, 4.205, 15.641], [1.597, 1.677, 13.574], [1.295, 7.845, 17.952], [7.41, 1.189, 11.131], [8.158, 8.241, 15.117], [7.9, 4.307, 17.25], [3.512, 5.519, 14.201], [5.867, 2.068, 12.956], [1.587, 2.27, 16.476], [5.1, 9.185, 16.311], [8.716, 3.761, 14.413], [2.853, 7.922, 12.841], [4.637, 3.525, 14.817], [6.467, 6.318, 16.131], [2.653, 3.013, 16.893]]}, "run_times": ["melt and quench of 2 cells with the learned potential PET-MAD, 64 runs (164 atoms): 2,103 to 6,297 s each on 4 vCPUs (AMD EPYC, Intel Xeon).", "r²SCAN relaxation, 128 runs (164 atoms): 118 to 925 s each on 16 vCPUs (AMD EPYC, Intel Xeon).", "HSE06 single point, 4 runs (164 atoms): 369 to 558 s each on 16 vCPUs (AMD EPYC)."]}